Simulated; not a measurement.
{"material": "amorphous Ti₀.₆Hf₀.₄O₂ on monolayer WSe₂", "family": "amorphous insulators on monolayer channels", "design": {"channel": "WSe2", "host": "Ti", "guest": "Hf", "share": 0.4, "nitrogen": 0}, "what": "one periodic stack of amorphous Ti₀.₆Hf₀.₄O₂ and monolayer WSe₂, with two interfaces", "formula": "Hf16Ti24W12H8O84Se24", "method": "A stack is periodic, with one perfect trigonal prismatic sheet of 12 formula units between the two faces of a film of the insulator. The film was melted and quenched alone by the learned potential PET-MAD, with every mass set to 25 u, and four hydrogens on each face, which extra anions balance (two H₂O in an oxide). Restraints kept it within 21 Å, the anions apart, and each hydrogen on an anion near its face. That potential, with D3's dispersion, laid the sheet on the film and set the stack's height. Then r²SCAN+rVV10 relaxed its atoms for up to about eight steps at Γ, and r²SCAN at one other k-point lined up the sheet and the film's middle by the potentials at their atoms. The insulator's edges are medians over 6 cells of the glass alone, which PET-MAD quenched and r²SCAN relaxed. They are from PBE0 with 1/ε∞ of exact exchange, in one snapshot of PET-MAD's zero-point and 300 K vibrations. The sheet is cut from the 2H crystal, as r²SCAN+rVV10 relaxes that. Its edges are the free sheet's in HSE06, each moved as spin–orbit coupling moves r²SCAN's. The code is our DFT code, but for the crystal, the spin–orbit shifts and the glass's ε∞, which are VASP's.", "check_against_measurements": {"summary": "This method failed its check, against 20 barriers for holes by photoemission on MoS₂ and WS₂ of one or more layers. A change of insulator was 1.31 eV off (root mean square), where 0.5 was allowed and predicting no change gives 1.28. The values were 1.0 eV off, and the worst, one each of TiO₂ and ZnO, 2.5 eV. Three changes of channel on silica were 0.95 eV off, against 0.57. Six conduction edges by internal photoemission were from 0.4 eV too low to 1.4 eV too high. These figures are from before hydrogen was tethered to the anions in the melt. The channel's gap, which the barrier for electrons subtracts, is unchecked, as are the density, the permittivity and the bonds.", "properties": {}}, "caveats": ["The barriers rest on the dipoles of the film's faces, which the potential and the assumed amount of hydrogen set, and the standard errors leave that out. The potential feels no long-range field, and nothing keeps a film unpolarised. So a stack's barriers are for the film's middle, between faces whose own can differ by 2 eV. An insulator that is grown on a sheet may meet it quite differently, and its screening of the sheet's gap isn't included.", "A stack has a gap if r²SCAN gives it over 0.3 eV at its one k-point. The others are averaged in, and the mean is unsound if they are the majority.", "By our own rule, a cell is partly crystallised if its cations' strongest Bragg peak is over half a perfect crystal's. Glassy ones have 0.15 to 0.4 of it, and some lie between.", "The hybrid's gaps of these glasses can miss those of real films by about 2 eV either way. Silica's is 9.9 eV against a measured 8.9 (Afanas'ev and Stesmans, 2000).", "The quick quench leaves defects in some films, such as molecules of water, or silicon with under four anions."], "this_stack": {"electron_barrier_ev": 0.125, "hole_barrier_ev": 3.027, "r2scan_gap_at_one_k_point_ev": 1.48}, "mean_of_all_stacks": {"electron_barrier_ev": -0.011, "hole_barrier_ev": 3.162, "percent_with_a_gap": 100.0}, "partly_crystallised": false, "strongest_bragg_peak_of_the_cations": 0.217, "closest_pair_across_without_hydrogen": {"atoms": "Se–O", "angstrom": 3.04}, "hydrogens_on_no_anion": 0, "oxygens_with_two_or_more_hydrogens": 1, "quench_ps": 14.4, "structure_from_learned_potential": {"lattice_angstrom": [[11.424, 0.0, 0.0], [-5.712, 9.894, 0.0], [0.0, 0.0, 24.862]], "sites_fractional": [["W", 0.1675, 0.6649, 0.0635], ["Se", 0.8348, 0.3318, 0.9964], ["Se", 0.834, 0.331, 0.1305], ["W", 0.3339, 0.9978, 0.0635], ["Se", 0.0011, 0.6648, 0.9965], ["Se", 0.0011, 0.6649, 0.1306], ["W", 0.1679, 0.1648, 0.0635], ["Se", 0.8345, 0.8309, 0.9967], ["Se", 0.8344, 0.8323, 0.1305], ["W", 0.3335, 0.4972, 0.0635], ["Se", 0.0016, 0.1652, 0.9965], ["Se", 0.0006, 0.1648, 0.1302], ["W", 0.5004, 0.8318, 0.0633], ["Se", 0.1682, 0.4985, 0.9965], ["Se", 0.1677, 0.4984, 0.1305], ["W", 0.5009, 0.3309, 0.0636], ["Se", 0.1675, 0.998, 0.9966], ["Se", 0.1677, 0.9982, 0.1306], ["W", 0.6689, 0.6644, 0.064], ["Se", 0.3346, 0.3313, 0.9965], ["Se", 0.3343, 0.3313, 0.1305], ["W", 0.8345, 0.9984, 0.0631], ["Se", 0.5027, 0.6647, 0.9979], ["Se", 0.5005, 0.6646, 0.1298], ["W", 0.6676, 0.1651, 0.0631], ["Se", 0.334, 0.8311, 0.9963], ["Se", 0.3343, 0.8315, 0.1306], ["W", 0.8344, 0.4979, 0.0637], ["Se", 0.5005, 0.1645, 0.9964], ["Se", 0.501, 0.1643, 0.1304], ["W", 0.0012, 0.8315, 0.0636], ["Se", 0.6679, 0.4979, 0.9968], ["Se", 0.6675, 0.4974, 0.1308], ["W", 0.0011, 0.332, 0.0634], ["Se", 0.6675, 0.9979, 0.9962], ["Se", 0.6671, 0.9983, 0.1292], ["Ti", 0.2479, 0.8216, 0.6411], ["Ti", 0.1586, 0.3125, 0.4192], ["O", 0.1849, 0.6983, 0.5875], ["Hf", 0.9116, 0.048, 0.512], ["O", 0.4942, 0.377, 0.7801], ["O", 0.5341, 0.7302, 0.3714], ["O", 0.2233, 0.4877, 0.6371], ["Ti", 0.5441, 0.4334, 0.6274], ["O", 0.4026, 0.6383, 0.7187], ["Ti", 0.2613, 0.5105, 0.5642], ["O", 0.0273, 0.0945, 0.5803], ["Hf", 0.6781, 0.0079, 0.7818], ["O", 0.587, 0.3383, 0.6707], ["Hf", 0.8457, 0.2729, 0.6118], ["O", 0.5727, 0.6503, 0.7983], ["Hf", 0.54, 0.2378, 0.7395], ["O", 0.2312, 0.3458, 0.5572], ["O", 0.7624, 0.052, 0.6301], ["O", 0.85, 0.6212, 0.7083], ["O", 0.3969, 0.6368, 0.881], ["O", 0.7061, 0.0013, 0.2484], ["O", 0.2061, 0.9404, 0.5365], ["O", 0.5898, 0.7382, 0.4672], ["Hf", 0.0675, 0.8323, 0.4636], ["Hf", 0.5954, 0.8473, 0.3007], ["O", 0.7271, 0.4037, 0.7674], ["O", 0.4221, 0.8696, 0.4434], ["O", 0.4656, 0.0525, 0.6953], ["O", 0.0396, 0.9687, 0.7763], ["O", 0.2711, 0.2441, 0.3876], ["O", 0.0825, 0.4303, 0.4237], ["Ti", 0.0842, 0.9694, 0.5886], ["O", 0.9204, 0.8197, 0.6112], ["O", 0.2911, 0.4721, 0.7892], ["O", 0.3381, 0.4705, 0.4521], ["Ti", 0.3612, 0.1447, 0.547], ["O", 0.363, 0.6894, 0.52], ["O", 0.2186, 0.9067, 0.3154], ["Ti", 0.7907, 0.7036, 0.6586], ["Hf", 0.184, 0.2602, 0.6334], ["O", 0.2315, 0.9838, 0.4252], ["O", 0.9651, 0.679, 0.5331], ["O", 0.9941, 0.2479, 0.6467], ["O", 0.2563, 0.9314, 0.7725], ["Ti", 0.8574, 0.87, 0.7854], ["Ti", 0.3957, 0.9165, 0.7516], ["O", 0.8436, 0.9701, 0.4362], ["Hf", 0.8086, 0.7123, 0.5372], ["O", 0.061, 0.2139, 0.4726], ["Ti", 0.9183, 0.3473, 0.4753], ["O", 0.034, 0.7193, 0.3928], ["O", 0.9943, 0.9209, 0.5157], ["O", 0.857, 0.1061, 0.7418], ["O", 0.5645, 0.9476, 0.5403], ["O", 0.7907, 0.8472, 0.712], ["O", 0.5943, 0.917, 0.7108], ["Ti", 0.4537, 0.4211, 0.5003], ["O", 0.8481, 0.7289, 0.4538], ["O", 0.256, 0.1284, 0.6064], ["O", 0.2587, 0.6814, 0.381], ["O", 0.0903, 0.4694, 0.5306], ["O", 0.1663, 0.7238, 0.4754], ["O", 0.7608, 0.865, 0.5379], ["O", 0.6893, 0.6207, 0.3787], ["O", 0.5353, 0.6926, 0.2524], ["O", 0.4622, 0.5533, 0.5556], ["Ti", 0.6385, 0.1339, 0.522], ["Ti", 0.1674, 0.0032, 0.7269], ["O", 0.2308, 0.2249, 0.8349], ["O", 0.6861, 0.2584, 0.4666], ["O", 0.576, 0.108, 0.7868], ["Hf", 0.5619, 0.7641, 0.5538], ["O", 0.1456, 0.8946, 0.6618], ["Ti", 0.8994, 0.071, 0.678], ["Ti", 0.4241, 0.6551, 0.8079], ["Ti", 0.0062, 0.5583, 0.5639], ["O", 0.5164, 0.362, 0.4382], ["Ti", 0.36, 0.1792, 0.4203], ["Hf", 0.405, 0.6776, 0.4336], ["O", 0.7722, 0.9369, 0.827], ["O", 0.7186, 0.3756, 0.369], ["O", 0.6494, 0.5403, 0.501], ["O", 0.8348, 0.2057, 0.4219], ["Ti", 0.3073, 0.3189, 0.7748], ["Ti", 0.5633, 0.7429, 0.6846], ["O", 0.4541, 0.079, 0.5058], ["O", 0.3826, 0.9525, 0.5997], ["O", 0.7718, 0.9041, 0.3443], ["O", 0.4626, 0.9015, 0.3149], ["Ti", 0.7099, 0.776, 0.4059], ["O", 0.212, 0.6566, 0.8266], ["Ti", 0.0922, 0.6105, 0.4154], ["O", 0.7272, 0.1204, 0.3384], ["O", 0.0659, 0.4915, 0.7336], ["O", 0.1896, 0.3138, 0.7172], ["Hf", 0.6765, 0.5562, 0.7663], ["O", 0.3189, 0.1707, 0.7345], ["O", 0.6367, 0.1791, 0.592], ["Ti", 0.6717, 0.2154, 0.3905], ["O", 0.9052, 0.4909, 0.4476], ["Ti", 0.8635, 0.0863, 0.3782], ["O", 0.7725, 0.2711, 0.6862], ["O", 0.8244, 0.709, 0.808], ["O", 0.9484, 0.4865, 0.6331], ["O", 0.6573, 0.745, 0.6224], ["O", 0.0636, 0.0649, 0.6772], ["O", 0.3103, 0.2119, 0.4915], ["O", 0.828, 0.1693, 0.5294], ["O", 0.2927, 0.7786, 0.7042], ["Hf", 0.7244, 0.508, 0.429], ["Ti", 0.2184, 0.4895, 0.7147], ["Hf", 0.5627, 0.9986, 0.638], ["O", 0.3824, 0.3841, 0.6501], ["O", 0.6092, 0.5887, 0.6951], ["O", 0.4903, 0.3261, 0.5616], ["Hf", 0.3422, 0.9054, 0.3688], ["O", 0.479, 0.1188, 0.384], ["Hf", 0.3429, 0.8639, 0.5186], ["O", 0.477, 0.7915, 0.6265], ["O", 0.8528, 0.3911, 0.5442], ["O", 0.033, 0.1998, 0.3633], ["O", 0.4774, 0.8461, 0.8003], ["Hf", 0.8843, 0.4586, 0.7121], ["O", 0.7302, 0.5741, 0.6036], ["H", 0.7924, 0.0276, 0.2327], ["H", 0.7179, 0.1052, 0.2989], ["H", 0.1307, 0.8947, 0.3222], ["H", 0.4951, 0.6009, 0.2644], ["H", 0.1631, 0.2338, 0.8545], ["H", 0.2382, 0.676, 0.8639], ["H", 0.463, 0.6344, 0.9042], ["H", 0.1873, 0.7224, 0.8154]]}, "structure_after_r2scan": {"lattice_angstrom": [[11.424, 0.0, 0.0], [-5.712, 9.894, 0.0], [0.0, 0.0, 24.862]], "sites_fractional": [["W", 0.1818, 0.6669, 0.0559], ["Se", 0.8484, 0.334, 0.9884], ["Se", 0.8478, 0.3329, 0.123], ["W", 0.3477, 0.9997, 0.0557], ["Se", 0.0149, 0.667, 0.9889], ["Se", 0.0149, 0.6669, 0.123], ["W", 0.1819, 0.1668, 0.0558], ["Se", 0.8483, 0.833, 0.9886], ["Se", 0.849, 0.8348, 0.1235], ["W", 0.3473, 0.4992, 0.0563], ["Se", 0.0149, 0.167, 0.9886], ["Se", 0.0143, 0.1666, 0.1226], ["W", 0.5146, 0.8345, 0.0559], ["Se", 0.1817, 0.5002, 0.9887], ["Se", 0.181, 0.5001, 0.1233], ["W", 0.5146, 0.3337, 0.056], ["Se", 0.1813, 0.0001, 0.9885], ["Se", 0.1819, 0.0004, 0.1231], ["W", 0.6837, 0.667, 0.0568], ["Se", 0.3482, 0.3338, 0.9886], ["Se", 0.3478, 0.3331, 0.1233], ["W", 0.8476, 0.9996, 0.0554], ["Se", 0.5175, 0.6669, 0.9911], ["Se", 0.5151, 0.6673, 0.1231], ["W", 0.6816, 0.1672, 0.0553], ["Se", 0.3478, 0.8332, 0.9884], ["Se", 0.3481, 0.8337, 0.1232], ["W", 0.848, 0.4998, 0.0559], ["Se", 0.5143, 0.1671, 0.9885], ["Se", 0.5148, 0.1665, 0.1228], ["W", 0.015, 0.8341, 0.056], ["Se", 0.6817, 0.5003, 0.9889], ["Se", 0.6816, 0.4993, 0.1236], ["W", 0.0147, 0.334, 0.0557], ["Se", 0.6811, 0.0001, 0.9881], ["Se", 0.6814, 0.0008, 0.1223], ["Ti", 0.2505, 0.8308, 0.644], ["Ti", 0.1541, 0.3058, 0.4215], ["O", 0.185, 0.7057, 0.5906], ["Hf", 0.906, 0.0448, 0.5145], ["O", 0.487, 0.3812, 0.7822], ["O", 0.529, 0.7257, 0.3747], ["O", 0.2204, 0.4878, 0.6384], ["Ti", 0.5408, 0.4362, 0.6318], ["O", 0.3963, 0.6425, 0.7185], ["Ti", 0.2602, 0.5075, 0.5659], ["O", 0.0239, 0.0925, 0.5823], ["Hf", 0.676, 0.0148, 0.7855], ["O", 0.5838, 0.3389, 0.6743], ["Hf", 0.8454, 0.2749, 0.6108], ["O", 0.576, 0.6662, 0.7921], ["Hf", 0.527, 0.237, 0.7431], ["O", 0.2318, 0.3429, 0.5596], ["O", 0.7609, 0.0534, 0.6311], ["O", 0.8413, 0.6166, 0.7096], ["O", 0.3974, 0.636, 0.8794], ["O", 0.6946, 0.9925, 0.2511], ["O", 0.2017, 0.9351, 0.5392], ["O", 0.5868, 0.7359, 0.4706], ["Hf", 0.0647, 0.8283, 0.4658], ["Hf", 0.587, 0.8361, 0.3018], ["O", 0.7178, 0.3985, 0.7686], ["O", 0.4173, 0.8651, 0.4463], ["O", 0.4574, 0.0535, 0.6979], ["O", 0.0284, 0.9624, 0.7791], ["O", 0.2686, 0.2398, 0.3931], ["O", 0.0794, 0.4268, 0.4282], ["Ti", 0.0816, 0.9672, 0.5884], ["O", 0.9188, 0.8195, 0.6125], ["O", 0.2894, 0.4779, 0.7892], ["O", 0.3375, 0.4682, 0.4577], ["Ti", 0.367, 0.1457, 0.5528], ["O", 0.3613, 0.6885, 0.5241], ["O", 0.2185, 0.9031, 0.3175], ["Ti", 0.7877, 0.7056, 0.66], ["Hf", 0.1799, 0.2582, 0.6356], ["O", 0.2311, 0.981, 0.4295], ["O", 0.9641, 0.6799, 0.5351], ["O", 0.9919, 0.2494, 0.6473], ["O", 0.2505, 0.9347, 0.7757], ["Ti", 0.8462, 0.863, 0.7898], ["Ti", 0.3898, 0.9196, 0.7555], ["O", 0.8326, 0.9682, 0.439], ["Hf", 0.8056, 0.7099, 0.5375], ["O", 0.0612, 0.2052, 0.4748], ["Ti", 0.9144, 0.3482, 0.4767], ["O", 0.0377, 0.7212, 0.3946], ["O", 0.9918, 0.921, 0.5163], ["O", 0.8535, 0.1121, 0.7445], ["O", 0.5616, 0.9455, 0.5398], ["O", 0.7858, 0.8436, 0.7164], ["O", 0.596, 0.9246, 0.7144], ["Ti", 0.4514, 0.4185, 0.5033], ["O", 0.8461, 0.7266, 0.4549], ["O", 0.251, 0.1255, 0.6088], ["O", 0.2572, 0.6773, 0.3836], ["O", 0.0893, 0.4687, 0.5342], ["O", 0.163, 0.7181, 0.478], ["O", 0.7578, 0.8619, 0.5415], ["O", 0.6833, 0.6172, 0.3811], ["O", 0.5176, 0.6798, 0.2551], ["O", 0.4638, 0.5543, 0.5603], ["Ti", 0.6338, 0.1296, 0.5216], ["Ti", 0.158, 0.0033, 0.73], ["O", 0.2187, 0.228, 0.8365], ["O", 0.6847, 0.2575, 0.4673], ["O", 0.5667, 0.1091, 0.7889], ["Hf", 0.5595, 0.7653, 0.5583], ["O", 0.1429, 0.8976, 0.665], ["Ti", 0.8959, 0.0762, 0.681], ["Ti", 0.4236, 0.6617, 0.8075], ["Ti", 0.0079, 0.5615, 0.5666], ["O", 0.5127, 0.3583, 0.4417], ["Ti", 0.3581, 0.1739, 0.4255], ["Hf", 0.4029, 0.6749, 0.4373], ["O", 0.7646, 0.9368, 0.8293], ["O", 0.7124, 0.3732, 0.3699], ["O", 0.6474, 0.5377, 0.5027], ["O", 0.8323, 0.2049, 0.4234], ["Ti", 0.2992, 0.3218, 0.7769], ["Ti", 0.5631, 0.7476, 0.6898], ["O", 0.4506, 0.078, 0.5061], ["O", 0.3856, 0.9628, 0.6012], ["O", 0.7641, 0.9006, 0.3463], ["O", 0.4659, 0.9019, 0.3207], ["Ti", 0.7036, 0.774, 0.4081], ["O", 0.2107, 0.6622, 0.826], ["Ti", 0.091, 0.608, 0.417], ["O", 0.732, 0.1269, 0.3381], ["O", 0.0566, 0.4885, 0.7345], ["O", 0.182, 0.316, 0.7191], ["Hf", 0.6724, 0.5549, 0.7671], ["O", 0.3099, 0.1724, 0.7376], ["O", 0.6363, 0.1801, 0.5912], ["Ti", 0.6687, 0.2131, 0.3904], ["O", 0.9013, 0.4908, 0.4475], ["Ti", 0.8578, 0.0839, 0.3797], ["O", 0.7671, 0.266, 0.6849], ["O", 0.8152, 0.7015, 0.8118], ["O", 0.9434, 0.4861, 0.6345], ["O", 0.6566, 0.7526, 0.6277], ["O", 0.0587, 0.0682, 0.6815], ["O", 0.3123, 0.2098, 0.4969], ["O", 0.8283, 0.1722, 0.5305], ["O", 0.2883, 0.7822, 0.7073], ["Hf", 0.7191, 0.5047, 0.4301], ["Ti", 0.2121, 0.4913, 0.7161], ["Hf", 0.5644, 0.008, 0.642], ["O", 0.3767, 0.3794, 0.6538], ["O", 0.6037, 0.5861, 0.6955], ["O", 0.4904, 0.3267, 0.5659], ["Hf", 0.3399, 0.9016, 0.3718], ["O", 0.4766, 0.1161, 0.3876], ["Hf", 0.3398, 0.8622, 0.5214], ["O", 0.4793, 0.8029, 0.6301], ["O", 0.8536, 0.3963, 0.5445], ["O", 0.0293, 0.197, 0.3661], ["O", 0.4759, 0.8511, 0.8025], ["Hf", 0.8738, 0.4521, 0.7129], ["O", 0.7247, 0.5772, 0.605], ["H", 0.7732, 0.0174, 0.2296], ["H", 0.7139, 0.0981, 0.2994], ["H", 0.1256, 0.8791, 0.3211], ["H", 0.4841, 0.5849, 0.2591], ["H", 0.1567, 0.2407, 0.8587], ["H", 0.2318, 0.6775, 0.8639], ["H", 0.4639, 0.6412, 0.9048], ["H", 0.1758, 0.7205, 0.8157]]}, "definitions": "The barrier for holes is the channel's valence edge less the insulator's, and that for electrons is the insulator's conduction edge less the channel's. By our own rule, the glass's valence edge passes over one filled level for every 20 anions, which in oxides usually puts it 0.2 to 0.7 eV under the highest, and with nitrogen can put it further. Its conduction edge passes over up to as many empty levels that are spread over fewer than ten atoms.", "run_times": ["r²SCAN and HSE06 on the channel in our DFT code, 2 runs (3 to 12 atoms): 24 to 45 s each on 16 vCPUs (AMD EPYC, Intel Xeon).", "melt, quench and vibrations of the glass with PET-MAD, 6 runs (105 atoms): 894 to 1,101 s each on 4 vCPUs (Intel Xeon).", "r²SCAN relaxation of the glass in our DFT code, 6 runs (105 atoms): 194 to 494 s each on 16 vCPUs (AMD EPYC).", "levels of the glass in our DFT code, once with HSE06 and twice with dielectric-dependent PBE0, 6 runs (105 atoms): 345 to 821 s each on 16 vCPUs (AMD EPYC, Intel Xeon).", "melt and quench of the film with PET-MAD, 16 runs (132 atoms): 2,167 to 2,782 s each on 4 vCPUs (AMD EPYC).", "relaxation of the sheet on the film with PET-MAD and D3, 16 runs (168 atoms): 325 to 737 s each on 4 vCPUs (AMD EPYC, Intel Xeon).", "r²SCAN+rVV10 relaxation of the stack in our DFT code, 16 runs (168 atoms): 107 to 567 s each on 16 vCPUs (AMD EPYC, Intel Xeon)."]}